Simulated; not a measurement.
{"formula": "Sb", "space_group": "R-3m", "property": "the elastic constants, and the bulk, shear and Young's moduli", "method": {"name": "small strains, starting from the crystal as relaxed in revPBE", "program": "our DFT code", "run_in": "revPBE", "as_run": ["Our DFT code strained the relaxed crystal, in revPBE."], "by_quantity": ["bulk modulus: revPBE, Hill's mean"], "in_general": "The cell is strained slightly along each independent direction, its atoms are relaxed, and the elastic constants are read from the stresses, in the ground state's own method and magnetic order. The moduli are Hill's means for a dense polycrystal at 0 K. They say how a perfect crystal gives at first, and nothing of when it yields or breaks. Our DFT code, VASP or ABINIT gives the forces and stresses, and our own scripts fit the constants to them. Outside our DFT code they also relax the atoms, and they correct VASP's stress for its cutoff."}, "notes": ["Our DFT code strained the relaxed crystal, in revPBE."], "caution": "Some of these results are doubtful; see the notes after them.", "structure": {"cell": {"a": 4.392, "c": 11.822}, "sites": [["Sb", "6c", 0, 0, 0.2311]], "relaxed_in": "revPBE", "starting_structure": "a measured one from the Crystallography Open Database"}, "values": {"bulk_modulus_in_GPa": 28, "shear_modulus_in_GPa": 20, "Young's_modulus_in_GPa": 48}, "notes_on_the_results": {"notes": ["Elastic constants in GPa (atoms relaxed under strains of about 2%, x along a and y in the plane of a and b): C₁₁ = 81.7, C₁₂ = 21.9, C₁₃ = 16.4, C₃₃ = 25.3, C₄₄ = 22.0, C₁₄ = −13.6.", "A polycrystal, by Hill's mean: bulk modulus 28.3 GPa, shear modulus 19.8 GPa, Young's modulus 48.2 GPa, Poisson's ratio 0.22. The crystal is so anisotropic that the mean is only a rough guide, since Reuss's and Voigt's bounds put the bulk modulus between 23.5 and 33.1 GPa and the shear modulus between 15.9 and 23.7 GPa."]}, "run_times": {"this_calculation": ["Our DFT code, revPBE relaxation in a fixed cell for the elastic constants, 4 runs (2 atoms, 19×19×19 k-mesh): from 26 s (4 steps) to 43 s (5 steps) on 16 vCPUs, summing to 2.1 min."]}}